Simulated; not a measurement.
{"formula": "KLiCo2Cl6", "space_group": "C2/c", "property": "orbital make-up of the electronic states", "method": {"name": "r²SCAN+U+rVV10 (U = 2.3 eV on Co), with Löwdin's projections of the states", "program": "our DFT code", "known_error": "In our tests on eleven compounds of Cr to Ni, VASP's U, which acts on other orbitals than our DFT code's, gave the d states 1 to 9 points more of the valence edge, in one made the lowest empty state another band's, and moved the d states' centre up by up to 0.4 eV and the anion's p down by up to 0.6 in the five where those were compared, while another choice of orbitals often changes a share by 10 to 60% of itself."}, "notes": ["Our DFT code projects the states on free atoms' orbitals, made orthogonal by Löwdin's method, and our own script averages over energy, so counts and shares are approximate.", "A shell's centre is the mean energy of the middle 80% of its filled states, over all its element's atoms, and its marks are the means around their 10% and 90% points. Its count includes its share of the bonds, so a formally empty shell has one too.", "Energies are from the valence-band top, and states are counted down to −12 eV, or −17 for K 3p and Cl 3p. A shell may have gaps between its marks, so its centre is a mean and needn't be a level. Weight in a distant band can pull a mark far out, and the centre too.", "The U lowers the filled states of the shell that it acts on and raises the empty ones, so these figures depend on its size.", "The shares of the highest filled and the lowest empty state are means over any states that are degenerate with them. Those within 0.3 eV can differ, since a flatter band nearby can outweigh that state.", "The rest of the states lies in shells that aren't named, such as most elements' outer s, or in no orbital, as between the atoms. Most metals' empty p shells aren't projected on, so their neighbours' counts and shares take in part of that weight.", "The remaining notes are on the crystal's structure and ground state.", "In our tests on five chlorides and bromides, the gap in r²SCAN with a U was up to 1.5 eV too narrow.", "r²SCAN+U+rVV10 can choose the wrong magnetic order, or give one to a crystal that really has none."], "caution": "The crystal's structure or ground state is in some doubt; see the notes after the results.", "values": {"filled_shells": {"K 3p": {"electrons_per_atom": 6.0, "centre_eV": -11.66, "lower_mark_eV": -11.7, "upper_mark_eV": -11.6}, "Co 3d": {"electrons_per_atom": 7.2, "centre_eV": -2.96, "lower_mark_eV": -4.7, "upper_mark_eV": -0.5}, "Cl 3p": {"electrons_per_atom": 5.7, "centre_eV": -1.84, "lower_mark_eV": -3.7, "upper_mark_eV": -0.5}}, "shares_within_0.3_eV_of_the_valence_band_top_percent": {"Cl 3p": 65, "Co 3d": 34, "the rest": 1}, "shares_within_0.3_eV_of_the_conduction_band_bottom_percent": {"Co 3d": 86, "Cl 3p": 9, "the rest": 5}, "shares_of_the_highest_filled_state_percent": {"Cl 3p": 65, "Co 3d": 34, "the rest": 1}, "shares_of_the_lowest_empty_state_percent": {"Co 3d": 85, "Cl 3p": 9, "the rest": 7}}, "structure": {"cell": {"a": 15.473, "b": 11.577, "c": 6.995, "beta": 129.65}, "sites": [["K", "4e", 0, 0.1892, 0.25], ["Li", "4e", 0, 0.8442, 0.25], ["Co", "8f", 0.1865, 0.433, -0.0029], ["Cl", "8f", 0.1378, 0.2724, 0.0932], ["Cl", "8f", 0.1253, 0.0411, 0.742], ["Cl", "8f", 0.1183, 0.4187, 0.5906]], "relaxed_in": "r²SCAN+U+rVV10 (U = 2.3 eV on Co)", "starting_structure": "a calculated one from the Alexandria database"}, "ground_state": {"method": "r²SCAN+U+rVV10", "program": "our DFT code", "energy_above_hull_meV_per_atom": 65, "magnetic_order": "antiferromagnetic"}, "notes_on_the_results": {"notes": ["The highest energy at which K 3p holds most of the states is −11.61 eV, and the next band begins 6.75 eV above that.", "The remaining notes are on the crystal's structure and ground state.", "The crystal's relaxation moved far from the starting structure.", "The electrons with a U may settle in several states, and this is the lowest that a search found in this cell."]}, "run_times": {"this_property": ["Our DFT code, r²SCAN+U+rVV10 single point with density of states (20 atoms, 36 k-points, 441-point k-mesh for the density of states, spin-polarised): 4.2 min on 16 vCPUs (Intel Xeon)."]}}